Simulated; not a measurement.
{"formula": "CaRhTeO6", "space_group": "P312", "property": "lattice thermal conductivity", "of": {"temperature_K": 300}, "method": {"name": "the phonons' Boltzmann equation with three-phonon, four-phonon and isotope scattering but none by spins, and wave-like tunnelling between branches, on forces from r²SCAN", "program": "The DFT code, phono3py 4.13 and FourPhonon 1.3, with our own scripts for the force constants", "known_error": "Our test against measurement left out runs that failed such a check."}, "notes": ["The crystal is taken as perfectly ordered, and any mixing of its elements on one kind of site, as in a solid solution, would usually lower the conductivity, and greatly if their masses differ widely.", "Wavevectors q are in the reciprocal axes of the conventional cell.", "The values leave out spin–orbit coupling.", "The remaining notes are on the crystal's structure and ground state.", "The magnetic orders were compared without spin–orbit coupling, which is strong on Rh, and can change which is lowest.", "r²SCAN can choose the wrong magnetic order, or give one to a crystal that really has none."], "caution": "Some of these results are doubtful; see the notes after them.", "structure": {"cell": {"a": 5.178, "c": 5.021}, "sites": [["Ca", "1a", 0, 0, 0], ["Rh", "1d", "1/3", "2/3", 0.5], ["Te", "1f", "2/3", "1/3", 0.5], ["O", "6l", 0.3694, 0.0073, 0.7133]], "relaxed_in": "r²SCAN", "starting_structure": "a calculated one, made by putting other elements into a structure from the Materials Project or the Crystallography Open Database and relaxing it with the learned potential PET-OMat"}, "values": {"conductivity_W_per_m_K": null}, "ground_state": {"method": "r²SCAN", "program": "dft", "energy_above_hull_meV_per_atom": 15, "magnetic_order": "ferromagnetic", "kind_of_order_is_decided_in_this_method": false}, "notes_on_the_results": {"notes": ["The conductivity isn't settled, since the fitted force constants miss the cubic forces by 35.0%, where the limit is 25%. That is a failure of the fit, which in a magnet or a metal can come of the electrons changing their state as the atoms move.", "Its phonons' widths are on average 21.5% of their frequencies, counting none as over 100%, where we trust this perturbation theory only up to 8%. The solution itself came to 1.20 W/(m K), as a mean over directions. That and the figures below may be far off, and count as no values. In our tests, crystals that were too anharmonic mostly came out at 0.4 to 0.9 times their measured conductivities, but CuI at 4 times. The force constants were fitted to the forces in 158 randomly displaced supercells, without the long-range forces of Born charges, for which the crystal's gap in r²SCAN is too narrow.", "By direction, the solution came to 1.29 W/(m K) in the plane of a and b, and 1.02 along c.", "The forces are those of the ferromagnetic state that was calculated, at 0 K. Its spins then have less symmetry than the crystal, so the fit averages the force constants over their domains, and misses the harmonic forces by 8.2%. Heat that the spins carry is left out, and so is their scattering of phonons. That scattering would lower the lattice's part, above all where the spins are disordered. In our test at 300 K, MnF₂, MnO and MnTe, and NiO and Fe₂O₃ with a U, came out at 0.7 to 1.4 times their measured conductivities, but Cr₂O₃ at 3.4 times.", "The heat capacity is 2.43 MJ/(m³ K). In displacements as large as classical thermal motion's, the cubic forces are 18% of the harmonic ones. The strongest bonds set that figure, which says little of a loosely held atom. Over all the modes, most of which carry little heat, the phonons' widths are on average 21.5% of their frequencies. Four-phonon collisions make 1% of the scattering of those that carry the heat.", "Half of the heat is carried by phonons below 54 cm⁻¹, and nine tenths below 283, in a spectrum that reaches 690. Half is carried by free paths of over 5.3 nm, in modes that hold 0.48% of the heat capacity. Half is carried by phonons that are faster than 3.1 km/s, and half by those that live longer than 1.6 ps. These medians follow whichever modes still carry the heat, so more scattering can raise them.", "By frequency, in steps of 50 cm⁻¹ from zero, the shares of the heat are 44, 31, 4, 6, 2, 2, 4 and 0%, with 5% above 400. By branch, counted from the lowest at each wavevector, the first 6 carry 15, 30, 33, 3, 2 and 2%, and the other 21 together 16%.", "These are the 8 modes with the largest shares of the heat on this mesh of 1,331 wavevectors, each with its number of equivalent wavevectors, its frequency, speed and lifetime, and their joint share: branch 3 at q = (0, 0, 1/11), ×2, 28 cm⁻¹, 4.5 km/s, 35 ps, 10.9%; branch 1 at q = (0, 0, 1/11), ×2, 8 cm⁻¹, 4.2 km/s, 20 ps, 5.3%; branch 2 at q = (1/11, 0, 0), ×6, 25 cm⁻¹, 3.5 km/s, 9.2 ps, 5.3%; branch 3 at q = (1/11, 0, 0), ×6, 46 cm⁻¹, 6.7 km/s, 2.1 ps, 4.4%; branch 3 at q = (1/11, 0, 1/11), ×12, 52 cm⁻¹, 6.0 km/s, 1.5 ps, 4.2%; branch 2 at q = (1/11, 0, 1/11), ×12, 29 cm⁻¹, 2.9 km/s, 5.0 ps, 3.5%; branch 1 at q = (1/11, 0, 1/11), ×12, 23 cm⁻¹, 3.4 km/s, 3.3 ps, 3.1%; branch 3 at q = (1/11, 0, 2/11), ×12, 66 cm⁻¹, 4.5 km/s, 2.0 ps, 2.6%. The modes nearest Γ also stand for the longer waves that the mesh misses, so their shares, and those of the lowest frequencies, depend on the mesh.", "It would be 1% higher without four-phonon scattering, the same with one isotope of each element, and the same by relaxation times, which treat every collision as resisting the flow. Tunnelling between modes gives 48% of it, or 0.58 W/(m K), which is left out of the shares of the heat above. Our own correction for the longest sound waves, which phono3py's mesh samples poorly, gives 8% of the conductivity. In grains of 100 nm, whose walls scatter every phonon, it is 1.09 W/(m K), or 91% as much. That includes 0.58 W/(m K) of tunnelling, which was calculated again with the walls' scattering added to the modes' widths. Of the heat in those grains, tunnelling aside, half is carried below 66 cm⁻¹ and nine tenths below 312, and the lowest three branches carry 73%. With tunnelling, the conductivity within such a grain is 1.25 W/(m K) along a, 1.25 along b and 0.79 along c. Tunnelling isn't calculated again for the mean values without four-phonon scattering and with one isotope of each element, but is held at 0.58 W/(m K).", "By the fitted force constants, the lowest optical mode at Γ is 174 cm⁻¹, moving the atoms mostly along c, with 36% of its kinetic energy on Rh, 28% on Te, 21% on O and 15% on Ca; and the lowest mode of the waves that double the cell, at M, is 54 cm⁻¹, with 61% of its kinetic energy on Te and 30% on Rh. A mode can be low because its atoms are heavy, so these shares needn't show which atom is held most loosely.", "At 300 K its phonons are strongly damped. Heat then also shifts their frequencies, which is left out, and can change the value by a third or more.", "A separate calculation of its harmonic spectrum, by frozen waves, found no imaginary mode at its own wavevectors.", "The remaining notes are on the crystal's structure and ground state.", "The magnetic order is undecided, since the lowest states are too close to rank with confidence.", "A distortion to a lower symmetry strains the crystal by up to 1.2% and shifts atoms by up to 0.05 Å, which is averaged out in the structure that is given.", "Without a U, the gap in r²SCAN of a compound with moments on an open d shell can be several times too narrow."]}, "run_times": {"this_property": ["Drawing of randomly displaced supercells: 1 s on 4 vCPUs (AMD EPYC).", "r²SCAN single point, 162 runs (spin-polarised): from 22 s (27 atoms, 60 k-points) to 2.8 min (45 atoms, 84 k-points) on 16 vCPUs, summing to 2.6 h.", "phono3py and FourPhonon, phonon Boltzmann transport with three-phonon scattering and randomly sampled four-phonon processes, after a fit of force constants to given forces (9 atoms, 1,331 three-phonon q-points): 5.5 min on 16 vCPUs (AMD EPYC).", "Together these used 43 vCPU-hours."]}}